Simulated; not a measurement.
{"formula": "Tl3CeY2S6", "space_group": "C2/m", "property": "orbital make-up of the electronic states", "method": {"name": "r²SCAN+rVV10, with Löwdin's projections of the states", "program": "our DFT code", "known_error": "In our tests on 61 crystals, our DFT code and VASP agreed within 0.05 eV on a centre and 1 point on a share nine times in ten, but another choice of orbitals often changes a share by 10 to 60% of itself, and typically moves a centre by 0.1 eV, or by 0.3 for an early metal's d and 0.7 for a metal's p."}, "notes": ["Our DFT code projects the states on free atoms' orbitals, made orthogonal by Löwdin's method, and our own script averages over energy, so counts and shares are approximate.", "A shell's centre is the mean energy of the middle 80% of its filled states, over all its element's atoms, and its marks are the means around their 10% and 90% points. Its count includes its share of the bonds, so a formally empty shell has one too.", "Energies are from the valence-band top, and states are counted down to −12 eV, or −17 for Tl 6s, Tl 6p, Ce 5d, Y 4d and S 3p. A shell may have gaps between its marks, so its centre is a mean and needn't be a level. Weight in a distant band can pull a mark far out, and the centre too.", "The shares of the highest filled and the lowest empty state are means over any states that are degenerate with them. Those within 0.3 eV can differ, since a flatter band nearby can outweigh that state.", "The rest of the states lies in shells that aren't named, such as most elements' outer s, or in no orbital, as between the atoms. Most metals' empty p shells aren't projected on, so their neighbours' counts and shares take in part of that weight.", "The d shells of Ce and Y are wide enough to take in part of the neighbours' states, so their weight in the filled states can be too high.", "These states are calculated without spin–orbit coupling, which would split Ce 4f and Tl 6p, and could mix or swap the make-up of the band edges.", "The remaining notes are on the crystal's structure and ground state.", "r²SCAN leaves the 4f electron of trivalent Ce at the Fermi level, which can make an insulator a metal. A partly filled 4f shell has several states in r²SCAN, and a calculation can end in one that is up to 0.1 eV per atom above the lowest.", "The ground state leaves out spin–orbit coupling, which may narrow or close its gap.", "r²SCAN+rVV10 can choose the wrong magnetic order, or give one to a crystal that really has none."], "caution": "The crystal's structure or ground state is in some doubt; see the notes after the results.", "values": {"filled_shells": {"Tl 6s": {"electrons_per_atom": 1.9, "centre_eV": -5.38, "lower_mark_eV": -6.9, "upper_mark_eV": -2.1}, "Tl 6p": {"electrons_per_atom": 0.9, "centre_eV": null, "lower_mark_eV": null, "upper_mark_eV": -2.9}, "Ce 5d": {"electrons_per_atom": 1.7, "centre_eV": null, "lower_mark_eV": null, "upper_mark_eV": -2.5}, "Ce 4f": {"electrons_per_atom": 1.2, "centre_eV": -0.29, "lower_mark_eV": -2.6, "upper_mark_eV": 0.0}, "Y 4d": {"electrons_per_atom": 1.7, "centre_eV": null, "lower_mark_eV": null, "upper_mark_eV": -2.5}, "S 3p": {"electrons_per_atom": 4.7, "centre_eV": -3.33, "lower_mark_eV": -4.9, "upper_mark_eV": -2.2}}, "shares_within_0.3_eV_of_the_valence_band_top_percent": {"Ce 4f": 98}, "shares_within_0.3_eV_of_the_conduction_band_bottom_percent": {"Ce 4f": 69, "Tl 6p": 11, "Y 4d": 10, "S 3p": 4, "Ce 5d": 3, "the rest": 4}, "shares_of_the_highest_filled_state_percent": {"Ce 4f": 99}, "shares_of_the_lowest_empty_state_percent": {"Ce 4f": 51, "Tl 6p": 24, "Y 4d": 9, "S 3p": 6, "Ce 5d": 2, "the rest": 8}, "other_spins_edge_below_the_valence_band_top_eV": 0.92, "other_spins_edge_above_the_conduction_band_bottom_eV": 0.15, "top_and_bottom_have_opposite_spins": false}, "structure": {"cell": {"a": 7.038, "b": 12.184, "c": 7.791, "beta": 107.51}, "sites": [["Tl", "2a", 0, 0, 0], ["Tl", "4g", 0, 0.335, 0], ["Ce", "2d", 0, 0.5, 0.5], ["Y", "4h", 0, 0.1667, 0.5], ["S", "4i", 0.2234, 0, 0.7004], ["S", "8j", 0.2394, 0.3282, 0.703]], "relaxed_in": "r²SCAN+rVV10", "starting_structure": "a calculated one from the Alexandria database"}, "ground_state": {"method": "r²SCAN+rVV10", "program": "our DFT code", "energy_above_hull_meV_per_atom": 3, "magnetic_order": "ferromagnetic", "kind_of_order_is_decided_in_this_method": false}, "notes_on_the_results": {"notes": ["Part of Tl 6p lies far down, among the s bands, which pull its lower mark down to −13.1 eV, and can pull its centre too, which comes out at −5.58 eV, so neither is given as a value.", "Part of Ce 5d lies far down, among the s bands, which pull its lower mark down to −13.2 eV, and can pull its centre too, which comes out at −4.78 eV, so neither is given as a value.", "Part of Y 4d lies far down, among the s bands, which pull its lower mark down to −12.7 eV, and can pull its centre too, which comes out at −4.57 eV, so neither is given as a value.", "The remaining notes are on the crystal's structure and ground state.", "The magnetic order is undecided, since the lowest states are too close to rank with confidence.", "Beside the open 4f shell of trivalent Ce, the gap in r²SCAN+rVV10 usually opens at the 4f levels, and one of this size was typically a third of HSE06's in our tests."]}, "run_times": {"this_property": ["Our DFT code, r²SCAN+rVV10 single point with density of states (12 atoms, 100 k-points, 800-point k-mesh for the density of states, spin-polarised): 2.5 min on 16 vCPUs (Intel Xeon)."]}}